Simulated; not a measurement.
{"formula": "Ca2SiSe4", "space_group": "Pnma", "property": "point defect", "of": {"defect": "Al on Si's site"}, "method": {"name": "HSE06 supercell at one k-point, with the atoms held where r²SCAN+rVV10 left them after a search in PBEsol, and corrected for its size", "program": "VASP 6.6.1, with our DFT code for the band gap and the permittivities, and pydefect 0.10.1 for the correction", "known_error": "Only two deep acceptors' levels were checked, which were 0.06 and 0.13 eV deeper than measured; it binds localised holes less deeply than our study in r²SCAN, by up to 2 eV in the widest gaps."}, "notes": ["Charges from +1 to −1 were calculated, in a supercell of 56 atoms whose images lie 10.7 Å apart. There, at one mean-value k-point, away from Γ, VASP relaxed nine defect structures with PBEsol, and then, with r²SCAN+rVV10, the best at each charge that the defect held. A relaxation stops, often at its first step in the second functional, once it is predicted to gain under 4 meV more in the first or 8 meV in the second, and that gain is counted. One that runs out of steps may have up to 50 meV left. The size correction (after Kumagai and Oba) uses a static permittivity of 7.8 to 8.6 by axis.", "This Al has no valence electron left to give once the defect's charge is −1, so at +1 the further holes are on the host's atoms. Only the nearest neighbours are listed, so longer bonds may be left out.", "The remaining notes are on the crystal's structure and ground state.", "The gap in r²SCAN+rVV10 is typically 20 to 30% too narrow, by our tests."], "caution": "Some of these results are doubtful; see the notes after them.", "values": {"host_band_gap_eV": 3.46, "stable_charges": null, "transition_levels": [{"charges": "+1/-1", "above_valence_band_eV": null, "below_conduction_band_eV": null}]}, "structure": {"cell": {"a": 14.038, "b": 8.527, "c": 6.521}, "sites": [["Ca", "4a", 0, 0, 0], ["Ca", "4c", 0.2275, 0.25, 0.4767], ["Si", "4c", 0.4074, 0.25, 0.9005], ["Se", "4c", 0.0586, 0.25, 0.7297], ["Se", "4c", 0.4085, 0.25, 0.2464], ["Se", "8d", 0.1702, 0.5399, 0.2606]], "relaxed_in": "r²SCAN+rVV10", "starting_structure": "a calculated one from the Materials Project"}, "ground_state": {"method": "r²SCAN+rVV10", "program": "our DFT code", "energy_above_hull_meV_per_atom": 8, "magnetic_order": "none"}, "notes_on_the_results": {"notes": ["VASP then ran HSE06 on four of the defect's structures and on the perfect cell, with the atoms held. Those are the states that were stable in r²SCAN or might become so, and the hybrid hasn't tested any other charge. The valence-band top is the perfect cell's highest level, moved by r²SCAN's step from its k-point to the true top, and the gap of 3.5 eV is HSE06's by our DFT code.", "As the Fermi level rises through the gap, the defect's charge seems to go from +1 to −1. (+1/−1) isn't settled: at a charge of 0, the study in r²SCAN, with self-interaction taken out, traps its hole, and the hybrid binds it less than that study does, and by under 0.6 eV if at all, on a structure from that study. Whatever that state's energy, the charges +1 and −1 cross 0.44 eV above the valence-band top and 3.02 eV below the conduction-band bottom, so the acceptor level is at least that deep. The charge of +1 may not be stable at all, since the state at a charge of 0 may lie lower.", "Counting from the valence-band top, the study from r²SCAN+rVV10's energies, in the same gap, has (0/−1) at 0.72 eV. That study's energy at a charge of 0 isn't plain r²SCAN's, whose self-interaction tends to spread a carrier. The trapped hole's energy is taken from its orbital, as calculated in the same structure without that carrier.", "At a charge of −1, it has 4 Se at 2.35 to 2.40 Å, where Si had 4 Se at 2.26 to 2.29 Å. At a charge of +1, it has 4 Se at 2.29 to 2.51 Å, where Si had 4 Se at 2.26 to 2.29 Å, and lies 0.6 Å off the site, and one Se atom has moved 0.8 Å off its site, and two Se have formed a bond of 2.45 Å.", "With self-interaction taken out, the study in r²SCAN traps a hole 0.72 eV from the valence-band top, at a charge of 0. Methods can differ by half an eV or more on such a carrier, even on one structure.", "These further numbers aren't settled. A state at a charge of 0 isn't counted, since a carrier is bound less than in r²SCAN with its self-interaction taken out. If it is counted, then by HSE06's own states, at +1, 0 and −1, the metastable (0/−1) lies 0.36 eV above the valence-band top.", "No starting structure put a second hole into the first one's distortion, so a state with two may lie lower than any here, which would deepen its level or add one.", "HSE06 often makes so wide a gap too narrow, by a few tenths of an eV or, in the widest, by over 2 eV, so levels may lie further from one edge or both than is given, and one just inside the true gap may be missed.", "The remaining notes are on the crystal's structure and ground state.", "Learned potentials relaxed some other structures of this formula and put them higher, and DFT didn't calculate them, so one may still be lower."]}, "run_times": {"this_property": ["Our DFT code, r²SCAN single point (28 atoms, 12 k-points): 21 s on 4 vCPUs (AMD EPYC).", "Our DFT code, r²SCAN single point (28 atoms, 48 k-points): 18 s on 16 vCPUs (AMD EPYC).", "Our DFT code, r²SCAN single point with band energies, 3 runs (28 atoms, 12 k-points): from 12 s (bands at 12 k-points) to 42 s (bands at 80 k-points) on 16 vCPUs (AMD EPYC), summing to 78 s.", "Our DFT code, HSE06 single point with band energies (28 atoms, 18 k-points, bands at 3 k-points): 4.7 min on 32 vCPUs (AMD EPYC).", "Our DFT code, r²SCAN single point with band energies (28 atoms, 30 k-points, bands at 4 k-points): 15 s on 16 vCPUs (AMD EPYC).", "Our DFT code, r²SCAN DFPT Γ-point phonons, permittivity and Born charges with their ground state (28 atoms, 24 k-points, further k-points of its own for the field's response): 3.1 min on 16 vCPUs (AMD EPYC).", "pydefect, finite-size charge corrections, 17 runs: 2 to 4 s each on 4 vCPUs (AMD EPYC), summing to 51 s.", "Its runs, timed or not, include those on the perfect crystal, and the semilocal search for the defect's structures."]}}